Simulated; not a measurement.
{"formula": "CuCoF5", "space_group": "Immm", "property": "orbital make-up of the electronic states", "method": {"name": "r²SCAN+U (U = 3 eV on Cu and 2.3 eV on Co), with Löwdin's projections of the states", "program": "our DFT code", "known_error": "In our tests on eleven compounds of Cr to Ni, VASP's U, which acts on other orbitals than our DFT code's, gave the d states 1 to 9 points more of the valence edge, in one made the lowest empty state another band's, and moved the d states' centre up by up to 0.4 eV and the anion's p down by up to 0.6 in the five where those were compared, while another choice of orbitals often changes a share by 10 to 60% of itself."}, "notes": ["Our DFT code projects the states on free atoms' orbitals, made orthogonal by Löwdin's method, and our own script averages over energy, so counts and shares are approximate.", "A shell's centre is the mean energy of the middle 80% of its filled states, over all its element's atoms, and its marks are the means around their 10% and 90% points. Its count includes its share of the bonds, so a formally empty shell has one too.", "What a shell has below the lowest energy that is counted, as in the 2s bands of N, O and F, is left out, so its count can be short.", "Energies are from the valence-band top, and states are counted down to −12 eV. A shell may have gaps between its marks, so its centre is a mean and needn't be a level. Weight in a distant band can pull a mark far out, and the centre too.", "The U lowers the filled states of the shell that it acts on and raises the empty ones, so these figures depend on its size.", "The shares of the highest filled and the lowest empty state are means over any states that are degenerate with them. Those within 0.3 eV can differ, since a flatter band nearby can outweigh that state.", "The rest of the states lies in shells that aren't named, such as most elements' outer s, or in no orbital, as between the atoms. Most metals' empty p shells aren't projected on, so their neighbours' counts and shares take in part of that weight.", "The remaining notes are on the crystal's structure and ground state.", "In our tests on five chlorides and bromides, the gap in r²SCAN with a U was up to 1.5 eV too narrow. We have tested no fluoride, whose gap may be several eV too narrow.", "r²SCAN+U can choose the wrong magnetic order, or give one to a crystal that really has none.", "Where Cu is beyond divalent, the gap and the moments can be false: r²SCAN with a U gave both to LaCuO₃, whose films are paramagnetic metals (Wang et al., arXiv:2504.07369, 2025)."], "caution": "The crystal's structure or ground state is in some doubt; see the notes after the results.", "structure": {"cell": {"a": 3.575, "b": 6.312, "c": 8.055}, "sites": [["Cu", "2a", 0, 0, 0], ["Co", "2c", 0.5, 0.5, 0], ["F", "2b", 0, 0.5, 0.5], ["F", "4g", 0, 0.3113, 0], ["F", "4i", 0, 0, 0.2815]], "relaxed_in": "r²SCAN+U (U = 3 eV on Cu and 2.3 eV on Co)", "starting_structure": "a calculated one from the Alexandria database"}, "values": {"filled_shells": {"Cu 3d": {"electrons_per_atom": 9.1, "centre_eV": -2.42, "lower_mark_eV": -5.1, "upper_mark_eV": -0.6}, "Co 3d": {"electrons_per_atom": 6.7, "centre_eV": -5.08, "lower_mark_eV": -7.1, "upper_mark_eV": -2.0}, "F 2p": {"electrons_per_atom": 5.7, "centre_eV": -2.99, "lower_mark_eV": -5.4, "upper_mark_eV": -1.2}}, "shares_within_0.3_eV_of_the_valence_band_top_percent": {"Cu 3d": 60, "F 2p": 32, "Co 3d": 4, "the rest": 4}, "shares_within_0.3_eV_of_the_conduction_band_bottom_percent": {"Co 3d": 83, "F 2p": 17}, "shares_of_the_highest_filled_state_percent": {"Cu 3d": 63, "F 2p": 34, "the rest": 4}, "shares_of_the_lowest_empty_state_percent": {"Co 3d": 82, "F 2p": 17, "the rest": 1}}, "ground_state": {"method": "r²SCAN+U", "program": "our DFT code", "energy_above_hull_meV_per_atom": 96, "magnetic_order": "antiferromagnetic"}, "notes_on_the_results": {"notes": ["The remaining notes are on the crystal's structure and ground state.", "Another structure of this formula, one built by analogy with a form of AgCoF₅, in space group C2/c, lies 72 meV per atom below the crystal.", "The electrons with a U may settle in several states, and this is the lowest that a search found in this cell."]}, "run_times": {"this_property": ["Our DFT code, r²SCAN+U single point with density of states (14 atoms, 100 k-points, 1,089-point k-mesh for the density of states, spin-polarised): 35 s on 16 vCPUs (AMD EPYC)."]}}